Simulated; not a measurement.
{"formula": "Ni2RhCu6", "space_group": "P-6m2", "property": "relaxed structure and formation energy", "method": {"name": "r²SCAN", "program": "dft", "known_error": "On magnetic metals in our tests, it missed measured formation enthalpies by 0.08 eV per atom and volumes by 2% on average. Its competing phases and elements may have used any of our builds. Put on one zero, their energies agreed within 0.13 meV per atom in nine of ten, but about one magnetic run in fifty ended in another state."}, "notes": ["A learned potential took the relaxation's first steps, and DFT finished it. No distortion of lower symmetry was looked for, except any that an order of spins or orbitals brings, so the crystal may be unstable against one.", "The hull is built from a list of measured and predicted phases of these elements, in the same method. Most of those were relaxed by a learned potential and then loosely by DFT, which in a few left the potential's cell as it was.", "In our tests the cohesive energies of 22 transition metals missed by 0.4 eV per atom on average, and a compound carries its elements' errors in proportion.", "The states at the Fermi level are averaged over about 0.1 eV.", "A label such as Cu1 counts that element's sites, in the structure's order.", "The formation energy is relative to ferromagnetic fcc Ni, fcc Rh and fcc Cu.", "Our list of phases has no other structure of this formula, so none was compared.", "The calculation leaves out spin–orbit coupling, which is strong on Rh, and can change or remove the moments, and with them the order and any gap."], "caution": "Some of these results are doubtful; see the notes after them.", "structure": {"cell": {"a": 2.532, "c": 19.005}, "sites": [["Ni", "2g", 0, 0, 0.3312], ["Rh", "1c", "1/3", "2/3", 0], ["Cu", "2g", 0, 0, 0.1162], ["Cu", "2h", "1/3", "2/3", 0.2247], ["Cu", "2h", "1/3", "2/3", 0.4373]], "relaxed_in": "r²SCAN", "before_relaxation": {"source": "a calculated one from the Alexandria database", "space_group": "P-6m2", "cell": {"a": 2.567, "c": 19.247}, "sites": [["Ni", "2g", 0, 0, 0.3312], ["Rh", "1c", "1/3", "2/3", 0], ["Cu", "2g", 0, 0, 0.1161], ["Cu", "2h", "1/3", "2/3", 0.2249], ["Cu", "2h", "1/3", "2/3", 0.4371]]}}, "values": {"formation_energy_eV_per_atom": 0.094, "energy_above_hull_meV_per_atom": 95, "cohesive_energy_eV_per_atom": 4.14, "band_gap_eV": 0.0, "states_at_fermi_level_per_eV_per_atom": 0.54, "unenhanced_sommerfeld_coefficient_mJ_per_K2_per_mol_of_atoms": 1.26, "density_g_per_cm3": 9.46, "volume_Å3_per_atom": 11.73, "magnetic_order": "antiferromagnetic", "kind_of_order_is_decided_in_this_method": false, "net_moment_μB_per_formula_unit": 0.0, "dimensions_of_bonding": 3, "is_polar": false, "nearest_neighbours_Å": {"Cu–Cu": 2.38, "Ni–Cu": 2.49, "Rh–Rh": 2.53}, "neighbours": {"Ni": "6 Cu (3 at 2.49 and 3 at 2.50 Å) and 6 Ni at 2.53 Å [anticuboctahedron]", "Rh": "6 Rh at 2.53 Å and 6 Cu at 2.65 Å [anticuboctahedron]", "Cu1": "9 Cu at 2.53 Å and 3 Rh at 2.65 Å [anticuboctahedron]", "Cu2": "3 Ni at 2.50 Å and 9 Cu at 2.53 Å [anticuboctahedron]", "Cu3": "7 Cu (1 at 2.38 and 6 at 2.53 Å) and 3 Ni at 2.49 Å"}, "lowest_mixture_of_other_formulas": [{"formula": "Cu", "share_of_atoms": 0.667}, {"formula": "Ni4Rh", "space_group": "I4/m", "share_of_atoms": 0.278, "formation_energy_eV_per_atom": -0.002, "structure_is_from": "Alexandria"}, {"formula": "Rh", "share_of_atoms": 0.056}], "energy_above_that_mixture_meV_per_atom": 95}, "notes_on_the_results": {"notes": ["The magnetic order is undecided, since the lowest states are too close to rank with confidence. DFT often gives a metal weak moments that the real one lacks, so this one's may not be real."]}, "run_times": {"relaxation_and_ground_state": ["The learned potential PET-OMat, first guess at the structure, which DFT may not use (9 atoms): 12 s on 4 vCPUs (AMD EPYC).", "r²SCAN single point, 8 runs: from 16 s (9 atoms, 512 k-points, light settings) to 79 s (18 atoms, 256 k-points, spin-polarised, light settings) on 4 vCPUs (Intel Xeon), summing to 5.8 min.", "r²SCAN single point, 4 runs (spin-polarised): from 33 s to 61 s (both of those: 9 atoms, 1,444 k-points) on 16 vCPUs (Intel Xeon), summing to 3.1 min.", "r²SCAN relaxation, 2 runs (9 atoms, 450 k-points, spin-polarised): 18 s (6 steps) and 22 s (5 steps) on 16 vCPUs.", "r²SCAN single point, 5 runs (spin-polarised, light settings): from 3.1 min to 4.8 min (both of those: 18 atoms, 256 k-points) on 16 vCPUs, summing to 20 min.", "r²SCAN single point with band energies (18 atoms, 722 k-points, bands at 144 k-points, spin-polarised): 88 s on 16 vCPUs (Intel Xeon).", "Together these used 7.0 vCPU-hours."]}}